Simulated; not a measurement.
{"formula": "Ni2CuZn5", "space_group": "I4/mmm", "property": "optical response and colour of a metal", "method": {"name": "r²SCAN", "program": "dft", "known_error": "In our tests on 21 metals, its reflectance near 633 nm missed the measured one by 4 percentage points in the median, but by 19 to 28 in copper, TiN and AuAl₂, and in an earlier test by 38 in VN."}, "notes": ["The spectrum is that of independent particles, without local fields or spin–orbit coupling. The free electrons' damping isn't calculated, but taken as 0.1 eV. The transitions between bands are smeared by 0.1 eV, and their lifetimes, which would smooth peaks and dips, are left out.", "A reflectance is a flat surface's at normal incidence, and the colour is that of its mirror reflection in daylight. They and ε are means over polarisations. The film is free-standing and has that mean ε, and the sunlight is AM1.5G. The sphere is far smaller than the wavelength, and a value for a range is a mean over photon energy. The dip is the lowest clear local minimum from 390 to 750 nm, and its place is only rough.", "The lowest plasmon is taken as the first energy at which ε₁ rises through zero with an ε₂ under 2, or under 5 if that zero is sharp. The strongest peak of energy loss can lie far higher. Over 8 eV ε₁ often grazes zero, so the plasmon can be many eV wide, and another zero could have counted. Its energy hasn't been tested against measurement."], "structure": {"cell": {"a": 5.292, "c": 7.02}, "sites": [["Ni", "4c", 0, 0.5, 0], ["Cu", "2a", 0, 0, 0], ["Zn", "2b", 0, 0, 0.5], ["Zn", "8f", 0.25, 0.25, 0.25]], "relaxed_in": "r²SCAN", "starting_structure": "a calculated one from the Alexandria database"}, "values": {"unscreened_plasma_energy_of_free_electrons_eV": 7.19, "least_unscreened_plasma_energy_over_polarisations_eV": 6.98, "polarisation_of_plasmon_and_onset": "none, as they are those of the mean ε", "lowest_plasmon_eV": 13.42, "interband_onset_eV": null, "reflectance_percent": {"450 nm": 54, "550 nm": 43, "633 nm": 40, "650 nm": 44}, "permittivity_at_633_nm": {"ε1": -0.52, "ε2": 8.2}, "dip_in_reflectance": {"wavelength_nm": 610, "reflectance_percent": 38}, "interband_ε2": {"0.5 eV": 45, "0.75 eV": 13, "1 eV": 7.0, "1.25 eV": 6.3, "1.5 eV": 6.2, "2 eV": 8.1, "3 eV": 18, "5 eV": 8.5}, "plasmonic_quality_−ε1/ε2_at_633_nm": 0.06, "colour_CIELAB": {"L*": 72, "a*": 0, "b*": -12, "C*": 12}, "sunlight_absorbed_by_an_opaque_piece_percent": 31, "daylight_through_a_10_nm_film_percent": 33, "width_of_hyperbolic_range_eV": 0.0, "absorption_of_a_small_sphere_in_water_um2_per_um3": {"400 to 700 nm": 16, "700 to 1350 nm": 5.5}, "mean_interband_ε2_from_800_to_2500_nm": 12}, "ground_state": {"method": "r²SCAN", "program": "dft", "energy_above_hull_meV_per_atom": 35, "magnetic_order": "none"}, "notes_on_the_results": {"notes": ["The free electrons' plasma energy is 7.19 eV (7.0 across c and 7.6 along c). The mean ε₁ first rises through zero at 1.98 eV, but with an ε₂ of 8.5 that is too damped to count as a plasmon. The lowest zero that is sharp, or has little loss, is the plasmon at 13.42 eV.", "Up to 8 eV, the mean ε₂ of the transitions between bands has local peaks of 20 at 2.8 eV and 12 at 4.5 eV. It is already over 1 at 0.3 eV, the lowest energy that is looked at, so no onset is given. A clear window, in which it stays under 1 just above the plasmon, is looked for only where the plasmon lies under 5 eV.", "At 633 nm, depending on the polarisation, it reflects 40% across c and 42% along c, a contrast of 2 points.", "Between 0.5 and 5 eV, a small sphere of it in water absorbs with its most prominent peak at 1.85 eV, where its cross-section for each volume is 27 μm² per μm³ and ε is −5.0 + 7.0i for the polarisation that absorbs most. By 5 eV that cross-section has risen further, to 61. The sphere's plasmon needs ε₁ near −3.5 and a small ε₂.", "From 2.58 eV to 2.82 eV, ε₁ is negative for one polarisation and positive for another, and that is the widest of several such stretches. But to count as hyperbolic it has to be larger in size than ε₂ in both, and no such range is 0.05 eV wide. Within that stretch it comes nearest at 2.67 eV, where ε is 2.2 + 18i across c and −2.6 + 22i along c."]}, "run_times": {"this_property": ["r²SCAN single point with independent-particle optics (8 atoms, 600 k-points, 101 bands, k·p interpolation between the k-points): 64 s on 4 vCPUs (AMD EPYC)."]}}